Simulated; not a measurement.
{"formula": "Mg2VO3(PO4)", "space_group": "Cm", "property": "piezoelectric response", "method": {"name": "r²SCAN, from the Berry phases and stresses of strained cells, the Born charges and the vibrations at Γ, at 0 K", "program": "dft", "known_error": "In our tests of r²SCAN on three crystals like wurtzite, d₃₃ was 2 to 20% from the measured one, and a soft crystal's coefficients, or those whose electrons' and atoms' parts largely cancel, can be much further off."}, "notes": ["The coefficients are the independent ones of one domain, in Voigt's notation, with x along a and y in the plane of a and b. e is for a held strain, and d for a free crystal. Both change sign in the inverted crystal.", "The remaining notes are on the crystal's structure and ground state.", "In our tests on thirteen oxides of pentavalent V, the gap in r²SCAN was from 13% narrower than the measured one to 30% wider, and more often wider."], "values": {"largest_longitudinal_e_C_per_m2": 2.18, "largest_longitudinal_d_pC_per_N": 24.3, "largest_shear_d_pC_per_N": 26.8, "size_of_hydrostatic_d_pC_per_N": 9.8, "largest_longitudinal_g_mV_m_per_N": 136, "largest_thickness_coupling_k2_percent": 21.6, "largest_shear_thickness_coupling_k2_percent": 20.8, "largest_clamped_film_e31f_C_per_m2": 1.73, "largest_harvesting_figure_GPa": 19.1, "e_C_per_m2": {"e11": 1.95, "e12": -0.2, "e13": -0.04, "e15": -0.62, "e24": -0.01, "e26": 0.09, "e31": -0.41, "e32": 0.02, "e33": 0.21, "e35": 0.25}, "d_pC_per_N": {"d11": 21.4, "d12": -5.1, "d13": -6.7, "d15": -16.0, "d24": -0.2, "d26": 2.0, "d31": -5.4, "d32": 0.1, "d33": 3.2, "d35": 5.7}, "elastic_constants_GPa": {"C11": 151, "C12": 74.0, "C13": 90.1, "C22": 177, "C23": 102, "C33": 205, "C44": 82.3, "C55": 57.3, "C66": 46.4, "C15": 18.3, "C25": 12.6, "C35": 4.5, "C46": 2.0}}, "structure": {"cell": {"a": 6.391, "b": 8.445, "c": 4.736, "beta": 103.15}, "sites": [["Mg", "4b", 0, 0.1893, 0], ["V", "2a", 0.2606, 0, 0.5975], ["P", "2a", 0.7276, 0, 0.4051], ["O", "2a", 0.1166, 0, 0.2489], ["O", "2a", 0.5243, 0, 0.5332], ["O", "2a", 0.9124, 0, 0.6813], ["O", "4b", 0.227, 0.3504, 0.2229], ["O", "4b", 0.2613, 0.169, 0.7904]], "relaxed_in": "r²SCAN", "starting_structure": "a calculated one from the Open Quantum Materials Database"}, "ground_state": {"method": "r²SCAN", "program": "dft", "energy_above_hull_meV_per_atom": 8, "magnetic_order": "none"}, "notes_on_the_results": {"notes": ["The longitudinal e is largest in size along (x, y, z) = (−0.96, 0.00, 0.26), at −2.18 C/m². Of that, −0.02 comes from the electrons with the atoms held, and −2.16 from the atoms' shifts.", "A plate's most nearly longitudinal thickness vibration has a coupling k² of up to 21.6%, with the plate's normal along (x, y, z) = (−0.97, 0.00, 0.25). Along it, the static permittivity with the cell held is 13.8, and the stiffness against stretching is 140 GPa. A shear thickness vibration's k² is up to 20.8%, with the normal along (x, y, z) = (0.93, 0.00, 0.37). Its motion is along (x, y, z) = (−0.46, 0.00, 0.89), with an e of 1.01 C/m² in size and a stiffness at zero field of 40.7 GPa. The static permittivity along that normal is 10.7.", "In a film that its substrate holds in the plane, the transverse coefficient e₃₁,f, which is the charge on its faces for a stretch in the plane, is up to 1.73 C/m² in size, with the film's normal along (x, y, z) = (−0.95, 0.00, 0.31). With that normal, e₃₁,f is +1.73 C/m² for a stretch along (x, y, z) = (0.31, 0.00, 0.95), against +1.28 for one across that. Of the +1.73, +0.06 comes from the electrons with the atoms held, and +1.67 from the atoms' shifts. The harvesting figure e₃₁,f²/ε is up to 19.1 GPa, with the normal along (x, y, z) = (−0.95, 0.00, 0.30), where the film's relative permittivity is 17.8.", "In size, the largest longitudinal d is 24.3 pC/N, along (x, y, z) = (−0.97, 0.00, 0.26). The largest voltage coefficient g of a plate with electrodes on its faces, which is d over the free crystal's permittivity, both along its normal, is 136 mV m/N, along (x, y, z) = (−0.98, 0.00, 0.21). The largest shear coefficient of any cut is 26.8 pC/N in size, with the field along (x, y, z) = (−0.63, 0.00, 0.78), and the shear in a plane that contains the field. The hydrostatic coefficient, which is the polarisation that an equal pressure on all sides gives, is 9.8 pC/N in size."]}, "run_times": {"this_property": ["r²SCAN DFPT Γ-point phonons, permittivity and Born charges with their ground state (11 atoms, 80 k-points, further k-points of its own for the field's response): 26 s on 16 vCPUs (AMD EPYC).", "r²SCAN single point with Berry-phase polarisation, 9 runs (11 atoms, 150 k-points): 14 to 22 s each on 4 vCPUs (AMD EPYC), summing to 2.6 min.", "Together these used 17 vCPU-minutes."]}}